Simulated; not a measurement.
{"formula": "Cr", "space_group": "Im-3m", "property": "relaxed structure and ground state", "method": {"name": "revPBE", "program": "dft", "in_general": "The crystal is relaxed with density functional theory in a plane-wave PAW code, using revPBE, a GGA functional, with spin. DFT starts from a learned potential's guess (PET-MAD or PET-OMat) where that lies near the starting structure, and from the starting structure too where the guess goes far. A few collinear magnetic orders are tried wherever a moment survives, and the relaxation keeps the starting symmetry unless such an order lowers it. All this is at 0 K, for perfectly ordered crystals, without zero-point energy, spin–orbit coupling, a Hubbard U or long-range dispersion forces."}, "values": {"volume_Å3_per_atom": 12.11, "density_g_per_cm3": 7.13, "formation_energy_eV_per_atom": 0.0, "band_gap_eV": 0.0, "magnetic_order": "antiferromagnetic", "net_spin_moment_μB_per_formula_unit": 0.0, "largest_atomic_spin_moment_μB": 1.31}, "structure": {"cell": {"a": 2.894}, "sites": [["Cr", "2a", 0, 0, 0]], "relaxed_in": "revPBE", "starting_structure": "a measured one from the Crystallography Open Database", "before_relaxation": {"space_group": "Im-3m", "cell": {"a": 2.884}, "sites": [["Cr", "2a", 0, 0, 0]]}}, "measured": ["Measured at an unlisted temperature: a = 2.884 Å (National Bureau of Standards (U.S.), Circular 539, 5, 1955; COD 5000220). The relaxed volume is 1.0% larger."], "notes_on_the_results": {"notes": ["Relaxed Cr: space group Im-3m, 1 atom in the primitive cell, 12.11 Å³ per atom, 7.13 g/cm³", "Neighbours: Cr has 14 Cr (8 at 2.51 and 6 at 2.89 Å).", "Formation energy: 0.000 eV per atom, from antiferromagnetic bcc Cr (space group Im-3m).", "Magnetism: antiferromagnetic, with no net moment. Spins are opposed in all of the Cr–Cr pairs at 2.51 Å and in none at 2.89 Å. The spins form alternating (100) layers, 1.4 Å apart. The moments within atomic spheres, whose radii are about 0.4 of each atom's shortest bond and so grow with it, are Cr ±1.31 μB.", "This is the lowest state found from ten collinear starts. On the structure relaxed from parallel spins, rougher runs with fewer k-points give the states these energies in meV per Cr, by the share of Cr–Cr pairs that are opposed: this order (all at 2.48 Å), −23; no moments, 0. With each relaxed and with the full k-points, this state lies 26 meV per Cr below the state without moments.", "Band gap (revPBE): none, so it is a metal. Its electrons could fill whole bands, but these overlap the next by at least 1.40 eV. The density of states at the Fermi level, averaged over about 0.1 eV, is 0.27 per eV per atom."]}, "run_times": {"this_calculation": ["revPBE single point, 14 runs: from 1 s (1 atom, 9×9×9 k-mesh, spin-polarised) to 14 s (4 atoms, 2,000 k-points, spin-polarised, light settings) on 4 vCPUs, summing to 38 s.", "revPBE relaxation, 7 runs: from 2 s (1 atom, 20×20×20 k-mesh, 5 steps) to 10 s (2 atoms, 3,456 k-points, spin-polarised, 6 steps) on 4 vCPUs, summing to 39 s.", "revPBE single point with band energies (2 atoms, 8,788 k-points, bands at 288 k-points, spin-polarised): 4 s on 4 vCPUs (AMD EPYC).", "Together these used 5.4 vCPU-minutes."]}}